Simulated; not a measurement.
{"formula": "CaGeSi", "space_group": "R-3m", "property": "band gap", "method": {"name": "HSE06, without phonons or spin–orbit coupling", "program": "dft", "known_error": "In our tests HSE06 closed several narrow gaps, of up to 0.3 eV, and an optical one of 0.75 eV. A zero can also be false where the real crystal has a lower symmetry."}, "caution": "The crystal's structure or ground state is in some doubt; see the notes after the results.", "values": {"band_gap_eV": 0.0}, "structure": {"cell": {"a": 3.9, "c": 31.569}, "sites": [["Ca", "3a", 0, 0, 0], ["Ca", "3b", 0, 0, 0.5], ["Ge", "6c", 0, 0, 0.0998], ["Si", "6c", 0, 0, 0.4006]], "relaxed_in": "r²SCAN", "starting_structure": "a calculated one from the Alexandria database"}, "ground_state": {"method": "r²SCAN", "program": "dft", "energy_above_hull_meV_per_atom": 21, "band_gap_eV": 0.0, "magnetic_order": "none"}, "notes_on_the_results": {"notes": ["The remaining notes are on the crystal's structure and ground state.", "Another structure of this formula, one from OQMD in space group R-3m too but with its atoms arranged differently, lies 11 meV per atom below the crystal."]}, "run_times": {"this_property": ["HSE06 single point with band energies (6 atoms, 98 k-points, bands at 4 k-points): 15 s on 16 vCPUs (Intel Xeon)."]}}